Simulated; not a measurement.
{"formula": "Ni3Rh3S8", "space_group": "R-3m", "property": "electric field gradients and quadrupole couplings", "method": {"name": "r²SCAN", "program": "our DFT code", "known_error": "In our tests on 74 crystals, none a known magnet or with a U, 83 quadrupole couplings lay typically 10% from the measured ones, but small ones can be far off, and in four salts with nearly degenerate d orbitals Fe's Mössbauer splittings were mostly 1.6 to 3 times too large."}, "notes": ["The gradients are for atoms at rest. Vzz is the tensor's principal value of largest size. A coupling is the size of eQVzz/h, for the isotope's tabulated quadrupole moment Q (Stone, IAEA, INDC(NDS)-0833, 2021). A site's number counts its element's sites in the structure's order.", "The gradients are those of the magnetic state, whose order, uneven filling of the orbitals or slight distortion can give a site a gradient or an asymmetry that the structure's symmetry forbids. Where it makes a site's atoms differ, the largest is given. An NQR line leaves out the hyperfine field of that order, which would split it.", "The remaining notes are on the crystal's structure and ground state.", "Without a U, r²SCAN can turn an insulating sulfide or selenide with moments into a metal, as r²SCAN did GaV₄S₈ in our tests, though most such metals had no gap in HSE06 either."], "caution": "Some of these results are doubtful; see the notes after them.", "structure": {"cell": {"a": 6.834, "c": 16.586}, "sites": [["Ni", "3a", 0, 0, 0], ["Ni", "6c", 0, 0, 0.3758], ["Rh", "9d", 0.5, 0, 0.5], ["S", "6c", 0, 0, 0.2438], ["S", "18h", 0.1579, 0.8421, 0.0837]], "relaxed_in": "r²SCAN", "starting_structure": "a calculated one from the Alexandria database"}, "values": {"sites": {"Ni1": {"Vzz_1e21_V_per_m2": -2.32, "asymmetry": 0.0, "isotope": "61Ni", "quadrupole_coupling_size_MHz": 9.08, "highest_NQR_line_MHz": 4.54}, "Ni2": {"Vzz_1e21_V_per_m2": 1.99, "asymmetry": 0.0, "isotope": "61Ni", "quadrupole_coupling_size_MHz": 7.81, "highest_NQR_line_MHz": 3.91}, "Rh": {"Vzz_1e21_V_per_m2": -4.73, "asymmetry": 0.0}, "S1": {"Vzz_1e21_V_per_m2": 0.62, "asymmetry": 0.0, "Vzz_axis": "along c (towards a neighbouring Ni)", "isotope": "33S", "quadrupole_coupling_size_MHz": 1.03, "highest_NQR_line_MHz": 0.517}, "S2": {"Vzz_1e21_V_per_m2": 1.41, "asymmetry": 0.44, "Vzz_axis": "towards a neighbouring Ni", "isotope": "33S", "quadrupole_coupling_size_MHz": 2.36, "highest_NQR_line_MHz": 1.22}}}, "ground_state": {"method": "r²SCAN", "program": "our DFT code", "energy_above_hull_meV_per_atom": 0, "magnetic_order": "antiferromagnetic"}, "notes_on_the_results": {"notes": ["By Löwdin's projections, S1's p orbital along the axis of Vzz holds 1.50 electrons, and the two across it 1.48 each on average; S2's p orbital along the axis of Vzz holds 1.51 electrons, and the two across it 1.50 each on average. These counts move charge from anions to cations, so they compare only between sites with like neighbours, and to about 0.03 electron. In our tests an imbalance of under 0.2 electron followed the gradient poorly.", "The gradient at Ni1 and Ni2 is less sure than the known error says. In our repeats of gradients over 0.3 × 10²¹ V/m² that passed our other checks, our DFT code's and VASP's sizes differed by over a quarter at 17 of 48 sites of Ni and 12 of 44 of Ir, against 4% of all others.", "At Ni1, Ni2 and Rh, a coarser mesh of k-points may change the gradient by up to a quarter, or by 0.04 × 10²¹ V/m² where it is small.", "The remaining notes are on the crystal's structure and ground state.", "DFT often gives a metal weak moments that the real one lacks, so this one's may not be real."]}, "run_times": {"this_property": ["Our DFT code, r²SCAN single point with electric field gradients, 2 runs (28 atoms, spin-polarised): 30 s (108 k-points) and 53 s (256 k-points) on 16 vCPUs (AMD EPYC).", "Our DFT code, r²SCAN single point (28 atoms, 242 k-points, spin-polarised): 1.7 min on 16 vCPUs (AMD EPYC).", "Together these used 50 vCPU-minutes."]}}